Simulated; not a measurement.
{"formula": "MgIn2IrO6", "space_group": "R3", "property": "band gap and magnetic moments under pressure", "method": {"name": "r²SCAN, from cells of slightly less and more volume with the shape and atoms relaxed, at 0 K", "program": "The DFT code (and the DFT code for the ground state's spin–orbit coupling)", "known_error": "In our tests of r²SCAN on nine mostly stiff crystals without moments, the gap's dE/d ln V was on average 1.0 eV from the measured one and its dE/dP 7 meV per GPa, though a soft crystal's error per GPa can be many times that, and those tests say nothing of a magnet's slopes."}, "notes": ["The remaining notes are on the crystal's structure and ground state.", "The ground state's two gaps alone don't show whether spin–orbit coupling has inverted the bands.", "The magnetic orders were compared without spin–orbit coupling, which is strong on Ir, and can change which is lowest.", "r²SCAN can choose the wrong magnetic order, or give one to a crystal that really has none."], "caution": "Some of these results are doubtful; see the notes after them.", "structure": {"cell": {"a": 5.352, "c": 14.024}, "sites": [["Mg", "3a", 0, 0, 0], ["In", "3a", 0, 0, 0.2147], ["In", "3a", 0, 0, 0.7204], ["Ir", "3a", 0, 0, 0.5092], ["O", "9b", 0.0124, 0.3804, 0.7693], ["O", "9b", 0.0233, 0.7189, 0.6002]], "relaxed_in": "r²SCAN", "starting_structure": "a calculated one from the Alexandria database"}, "values": {"gap_slope_with_pressure_meV_per_GPa": -7.9, "gap_slope_with_log_volume_eV": 1.28, "least_direct_gap_slope_with_log_volume_eV": 1.01, "log_moment_slope_with_log_volume": 0.18, "hydrostatic_bulk_modulus_GPa": 162}, "ground_state": {"method": "r²SCAN", "program": "The DFT code, and the DFT code for spin–orbit coupling, in r²SCAN's locally collinear form", "energy_above_hull_meV_per_atom": 98, "band_gap_eV": 0.24, "band_gap_with_spin_orbit_eV": 0.51, "magnetic_order": "antiferromagnetic"}, "notes_on_the_results": {"notes": ["With 1% less and more volume (steps of 0.01 in ln V), and the shape and atoms relaxed, in the same magnetic order, the pressure changes by +1.65 and −1.58 GPa, which is a bulk modulus of 162 GPa. Each 1% of volume changes a by 0.22% and c by 0.55%.", "The r²SCAN gap changes by −13 meV when squeezed and by +13 meV when stretched, so dE/d ln V is 1.28 eV and dE/dP is −7.9 meV per GPa.", "The least direct gap changes by −10 meV when squeezed and by +10 meV when stretched, so its dE/d ln V is 1.01 eV and its dE/dP is −6.3 meV per GPa.", "The integral of the spin density's size, which is 0.10 μB per atom, changes by −0.19% when squeezed and by +0.18% when stretched, so d ln m/d ln V is 0.18.", "Spin–orbit coupling may invert the bands, and these values, which leave it out, could then be far off.", "The remaining notes are on the crystal's structure and ground state.", "A distortion to a lower symmetry strains the crystal by up to 1.0% and shifts atoms by up to 0.03 Å, which is averaged out in the structure that is given.", "Without a U, the gap in r²SCAN of a compound with moments on an open d shell can be several times too narrow.", "Spin–orbit coupling takes the ground state's largest spin moment from 0.48 to 0.11 μB.", "The two runs' gaps are 0.51 eV with the coupling and 0.26 eV without it. The gap with the coupling is given as it stands, so its difference from the ground state's own gap includes the change of PAW data. With the coupling, single spins ended up to 49° from their starting order and axis, so its changes include that.", "With spin–orbit coupling, Ir's spin density can point many ways within each atom, and r²SCAN has no unique form for that. The run with it takes the locally collinear form, which follows the spin's direction at each point. The gap and Ir's spin can depend strongly on that choice, and on the code. The projected form, which is the DFT code's default and takes only the spin along one axis, tends to give narrower gaps, and the multicollinear form wider ones. None is known to be the most accurate."]}, "run_times": {"this_property": ["r²SCAN relaxation in a fixed cell, 9 runs (20 atoms, 168 k-points, spin-polarised): from 29 s (1 step) to 1.9 min (6 steps) on 16 vCPUs, summing to 12 min.", "r²SCAN single point with band energies, 3 runs (20 atoms, 168 k-points, bands at 288 k-points, spin-polarised): 62 to 85 s each on 16 vCPUs, summing to 3.7 min.", "Together these used 4.1 vCPU-hours."]}}